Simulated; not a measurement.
{"formula": "PdGa6Ge2", "space_group": "P-62m", "property": "orbital make-up of the electronic states", "method": {"name": "r²SCAN, with Löwdin's projections of the states", "program": "our DFT code", "known_error": "In our tests on 61 crystals, our DFT code and VASP agreed within 0.05 eV on a centre and 1 point on a share nine times in ten, but another choice of orbitals often changes a share by 10 to 60% of itself, and typically moves a centre by 0.1 eV, or by 0.3 for an early metal's d and 0.7 for a metal's p."}, "notes": ["Our DFT code projects the states on free atoms' orbitals, made orthogonal by Löwdin's method, and our own script averages over energy, so counts and shares are approximate.", "A shell's centre is the mean energy of the middle 80% of its filled states, over all its element's atoms, and its marks are the means around their 10% and 90% points. Its count includes its share of the bonds, so a formally empty shell has one too.", "Energies are from the Fermi level, and states are counted down to −12 eV, or −17 for Ga 4s, Ga 4p, Ge 4s and Ge 4p. A shell may have gaps between its marks, so its centre is a mean and needn't be a level. Weight in a distant band can pull a mark far out, and the centre too.", "Densities of states are of both spins, and are converged to about 5%, except beside narrow peaks and in dips. Those at the Fermi level are averaged over about 0.1 eV, so beside a steep edge they take in its tail.", "The rest of the states lies in shells that aren't named, such as most elements' outer s, or in no orbital, as between the atoms. Most metals' empty p shells aren't projected on, so their neighbours' counts and shares take in part of that weight."], "structure": {"cell": {"a": 6.85, "c": 3.925}, "sites": [["Pd", "1a", 0, 0, 0], ["Ga", "3f", 0.383, 0, 0], ["Ga", "3g", 0.7446, 0, 0.5], ["Ge", "2d", "1/3", "2/3", 0.5]], "relaxed_in": "r²SCAN", "starting_structure": "a calculated one from the Open Quantum Materials Database"}, "values": {"filled_shells": {"Pd 4d": {"electrons_per_atom": 9.2, "centre_eV": -4.25, "lower_mark_eV": -5.9, "upper_mark_eV": -2.6}, "Ga 4s": {"electrons_per_atom": 1.2, "centre_eV": -5.55, "lower_mark_eV": -10.1, "upper_mark_eV": -1.1}, "Ga 4p": {"electrons_per_atom": 1.8, "centre_eV": -4.53, "lower_mark_eV": -10.2, "upper_mark_eV": -0.9}, "Ge 4s": {"electrons_per_atom": 1.3, "centre_eV": -8.37, "lower_mark_eV": -11.6, "upper_mark_eV": -3.2}, "Ge 4p": {"electrons_per_atom": 2.7, "centre_eV": -3.78, "lower_mark_eV": -8.3, "upper_mark_eV": -0.9}}, "states_at_the_fermi_level_per_eV_per_atom": 0.37, "mean_states_per_eV_per_atom_in_ranges_from_the_fermi_level": {"−1.5 to 0 eV": 0.34, "−0.3 to 0 eV": 0.31, "0 to 0.3 eV": 0.34, "0 to 1.5 eV": 0.36}, "shares_at_the_fermi_level_percent": {"Ga 4p": 38, "Ga 4s": 28, "Ge 4p": 21, "Pd 4d": 5, "Ge 4s": 4, "the rest": 3}, "states_at_the_fermi_level_per_eV_per_atom_of_its_element": {"Pd 4d": 0.18, "Ga 4s": 0.16, "Ga 4p": 0.21, "Ge 4s": 0.071, "Ge 4p": 0.35}}, "ground_state": {"method": "r²SCAN", "program": "our DFT code", "energy_above_hull_meV_per_atom": 147, "magnetic_order": "none"}, "notes_on_the_results": {"notes": ["Within 1.5 eV of the Fermi level the density of states, per eV and atom and averaged over about 0.1 eV, is highest (0.43) at +1.20 eV. Within 1.5 eV of the Fermi level it is lowest (0.26) at −0.40 eV."]}, "run_times": {"this_property": ["Our DFT code, r²SCAN single point with density of states (9 atoms, 324 k-points, 2,057-point k-mesh for the density of states): 55 s on 4 vCPUs (AMD EPYC)."]}}